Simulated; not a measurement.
{"formula": "Pd2PtSb4", "space_group": "C2/m", "property": "optical response and colour of a metal", "method": {"name": "r²SCAN", "program": "dft", "known_error": "In our tests on 21 metals, its reflectance near 633 nm missed the measured one by 4 percentage points in the median, but by 19 to 28 in copper, TiN and AuAl₂, and in an earlier test by 38 in VN."}, "notes": ["The spectrum is that of independent particles, without local fields or spin–orbit coupling. The free electrons' damping isn't calculated, but taken as 0.1 eV. The transitions between bands are smeared by 0.1 eV, and their lifetimes, which would smooth peaks and dips, are left out.", "A reflectance is a flat surface's at normal incidence, and the colour is that of its mirror reflection in daylight. They and ε are means over polarisations. The film is free-standing and has that mean ε, and the sunlight is AM1.5G. The sphere is far smaller than the wavelength, and a value for a range is a mean over photon energy.", "The lowest plasmon is taken as the first energy at which ε₁ rises through zero with an ε₂ under 2, or under 5 if that zero is sharp. The strongest peak of energy loss can lie far higher. Over 8 eV ε₁ often grazes zero, so the plasmon can be many eV wide, and another zero could have counted. Its energy hasn't been tested against measurement."], "values": {"unscreened_plasma_energy_of_free_electrons_eV": 4.92, "least_unscreened_plasma_energy_over_polarisations_eV": 3.68, "polarisation_of_plasmon_and_onset": "in the direction in which the crystal conducts best", "lowest_plasmon_eV": 16.43, "interband_onset_eV": null, "reflectance_percent": {"450 nm": 63, "550 nm": 63, "633 nm": 63, "650 nm": 63}, "permittivity_at_633_nm": {"ε1": -7.5, "ε2": 25}, "interband_ε2": {"0.5 eV": 86, "0.75 eV": 53, "1 eV": 46, "1.25 eV": 35, "1.5 eV": 29, "2 eV": 24, "3 eV": 12, "5 eV": 6.1}, "plasmonic_quality_−ε1/ε2_at_633_nm": 0.3, "colour_CIELAB": {"L*": 83, "a*": 0, "b*": 0, "C*": 0}, "sunlight_absorbed_by_an_opaque_piece_percent": 34, "daylight_through_a_10_nm_film_percent": 19, "width_of_hyperbolic_range_eV": 0.0, "absorption_of_a_small_sphere_in_water_um2_per_um3": {"400 to 700 nm": 14, "700 to 1350 nm": 4.2}, "mean_interband_ε2_from_800_to_2500_nm": 47}, "structure": {"cell": {"a": 12.599, "b": 4.12, "c": 6.881, "beta": 119.72}, "sites": [["Pd", "4i", 0.2686, 0, 0.2919], ["Pt", "2a", 0, 0, 0], ["Sb", "4i", 0.1084, 0, 0.4565], ["Sb", "4i", 0.3645, 0, 0.0168]], "relaxed_in": "r²SCAN", "starting_structure": "a calculated one from the Alexandria database"}, "ground_state": {"method": "r²SCAN", "program": "dft", "energy_above_hull_meV_per_atom": 84, "magnetic_order": "none"}, "notes_on_the_results": {"notes": ["The free electrons' plasma energy is 4.92 eV (6.1 along b, 4.7 at 3° from c and 3.7 nearly perpendicular to the bc plane). The plasmon is given for light polarised in the direction in which the crystal conducts best. With the transitions between bands, the lowest plasmon lies at 16.43 eV, where that polarisation's ε₁ rises through zero and ε₂, with the free electrons' part, is 0.85.", "For light polarised in the direction in which the crystal conducts best, the ε₂ of the transitions between bands is already over 1 at 0.3 eV, the lowest energy that is looked at, so no onset is given. A clear window, in which it stays under 1 just above the plasmon, is looked for only where the plasmon lies under 5 eV.", "At 633 nm, by axis, ε is −13 + 28i at 20° from a, −7.8 + 23i along b and −1.5 + 23i at 50° from c. Depending on the polarisation, the reflectance runs from 57 to 68%, a contrast of 11 points.", "The absorption of a small sphere of it in water has no strong, clear peak between 0.5 and 5 eV, but rises to 82 μm² per μm³ by 5 eV. The sphere's plasmon needs ε₁ near −3.5 and a small ε₂.", "From 1.54 eV to 1.72 eV, ε₁ is negative for one polarisation and positive for another. But to count as hyperbolic it has to be larger in size than ε₂ in both, and no such range is 0.05 eV wide. Within that stretch it comes nearest at 1.64 eV, where ε is −11 + 25i along b and 0.65 + 26i at 57° from a."]}, "run_times": {"this_property": ["r²SCAN single point with independent-particle optics (7 atoms, 384 k-points, 118 bands, k·p interpolation between the k-points): 2.4 min on 4 vCPUs (AMD EPYC)."]}}